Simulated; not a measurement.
{"formula": "Hf3CoPd2Al3", "space_group": "P-62m", "property": "electric field gradients and quadrupole couplings", "method": {"name": "r²SCAN", "program": "our DFT code", "known_error": "In our tests on 74 crystals, 83 quadrupole couplings of various elements lay typically 10% from the measured ones, and within 25% four times in five, though small ones can be far off."}, "notes": ["The gradients are for atoms at rest. Vzz is the tensor's principal value of largest size. A coupling is the size of eQVzz/h, for the isotope's tabulated quadrupole moment Q (Stone, IAEA, INDC(NDS)-0833, 2021).", "Spin–orbit coupling is left out, which can move the gradients at and beside Hf. In our tests it moved some heavy elements' by next to nothing, and Bi's in Bi₂Se₃ by over half.", "The gradient at Pd is what is left of large parts that cancel. In our repeats of gradients over 0.3 × 10²¹ V/m² that passed our other checks, our DFT code's and VASP's sizes differed by over a quarter at 3 of 36 sites of Pd and 12 of 55 of Pt.", "The remaining notes are on the crystal's structure and ground state.", "r²SCAN puts the magnetic metals Cr, Fe and Co too low in energy beside many of their compounds, so one that has been made can seem unstable, most of all where that element is among its competing phases."], "caution": "Some of these results are doubtful; see the notes after them.", "values": {"sites": {"Hf": {"Vzz_1e21_V_per_m2": 5.06, "asymmetry": 0.36, "isotope": "177Hf", "quadrupole_coupling_size_MHz": 413, "highest_NQR_line_MHz": 87.2}, "Co": {"Vzz_1e21_V_per_m2": 4.05, "asymmetry": 0.0, "isotope": "59Co", "quadrupole_coupling_size_MHz": 41.2, "highest_NQR_line_MHz": 8.82}, "Pd": {"Vzz_1e21_V_per_m2": 16.1, "asymmetry": 0.0, "isotope": "105Pd", "quadrupole_coupling_size_MHz": 257, "highest_NQR_line_MHz": 77.1}, "Al": {"Vzz_1e21_V_per_m2": 0.48, "asymmetry": 0.8, "Vzz_axis": "along c", "isotope": "27Al", "quadrupole_coupling_size_MHz": 1.72, "highest_NQR_line_MHz": 0.469}}}, "structure": {"cell": {"a": 7.089, "c": 3.436}, "sites": [["Hf", "3f", 0.392, 0, 0], ["Co", "1a", 0, 0, 0], ["Pd", "2d", "1/3", "2/3", 0.5], ["Al", "3g", 0.7532, 0, 0.5]], "relaxed_in": "r²SCAN", "starting_structure": "a calculated one from the Open Quantum Materials Database"}, "ground_state": {"method": "r²SCAN", "program": "our DFT code", "energy_above_hull_meV_per_atom": 31, "magnetic_order": "none"}, "notes_on_the_results": {"notes": ["By Löwdin's projections, Al's p orbital along the axis of Vzz holds 0.81 electrons, and the two across it 0.86 each on average. These counts move charge from anions to cations, so they compare only between sites with like neighbours, and to about 0.03 electron. In our tests an imbalance of under 0.2 electron followed the gradient poorly.", "At Hf, Co and Pd, a coarser mesh of k-points may change the gradient by up to a quarter, or by 0.04 × 10²¹ V/m² where it is small."]}, "run_times": {"this_property": ["Our DFT code, r²SCAN single point with electric field gradients (9 atoms, 3,456 k-points): 29 s on 16 vCPUs (AMD EPYC).", "Our DFT code, r²SCAN single point with electric field gradients (9 atoms, 1,539 k-points): 59 s on 4 vCPUs (AMD EPYC).", "Our DFT code, r²SCAN single point (9 atoms, 735 k-points): 43 s on 4 vCPUs (AMD EPYC).", "Together these used 15 vCPU-minutes."]}}